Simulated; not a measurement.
{"formula": "Pt2Si", "space_group": "I4/mmm", "property": "phonon-limited electrical resistivity", "method": {"name": "Harmonic phonons and their coupling to the electrons by linear response in r²SCAN, without spin–orbit coupling, and then the Boltzmann equation, whose result our own script scales to the converged plasma energy", "program": "dft", "known_error": "In our tests it gave 0.35 to 1.6 times the measured resistivities of 37 compounds, and typically 0.85 times."}, "notes": ["The mesh of phonons stands for a supercell 12 Å wide. The electrons' smearing of 0.4 eV, with which the phonons were calculated, can hide a weak charge-density wave.", "The resistivity that is given without an axis is the inverse of the conductivity's mean over directions, the mean free path is a mean too, and the plasma energy a root mean square.", "Spin–orbit coupling is left out, which may matter with Pt.", "In our tests on 20 superconductors, λ in r²SCAN was typically 1.5 times the value inferred from experiment."], "structure": {"cell": {"a": 3.945, "c": 5.952}, "sites": [["Pt", "4d", 0, 0.5, 0.25], ["Si", "2a", 0, 0, 0]], "relaxed_in": "r²SCAN", "starting_structure": "a measured one from the Crystallography Open Database"}, "values": {"resistivity_300K_microohm_cm": 4.2, "resistivity_by_axis_300K_microohm_cm": {"a": 4.7, "c": 3.5}, "resistivity_rise_300K_percent_per_K": 0.36, "resistivity_77K_microohm_cm": 0.79, "resistivity_of_8nm_wire_along_best_of_three_axes_300K_microohm_cm": 11, "current_weighted_mean_free_path_300K_nm": 36, "drude_lifetime_300K_fs": 21, "electronic_thermal_conductivity_by_wiedemann_franz_300K_W_per_m_K": 170, "plasma_energy_eV": 7.4, "plasma_energy_by_axis_eV": {"a": 6.2, "c": 9.4}, "root_mean_square_fermi_speed_1e6_m_per_s": 1.17, "states_of_both_spins_at_fermi_level_per_eV_per_atom": 0.24, "electron_phonon_coupling_lambda": 0.26, "transport_electron_phonon_coupling": 0.23, "phonon_energy_below_which_half_of_the_transport_coupling_lies_meV": 10, "phonon_energy_below_which_half_of_the_resistivity_at_77K_lies_meV": 9.3}, "measured": ["Measured on Pt2Si (I4/mmm): resistivity 35.2 μΩ cm (film, 295 K, four-point probe)."], "ground_state": {"method": "r²SCAN", "program": "dft", "energy_above_hull_meV_per_atom": 0, "magnetic_order": "none"}, "notes_on_the_results": {"notes": ["In μΩ cm, the resistivity is 1207 times the transport coupling, λ_tr, over the square of the plasma energy in eV, times 0.96 for how fully 300 K excites the phonons, and times 0.85 for the rest: the current favours the states that scatter least, and the bands change within kT of the Fermi level. The rise with temperature and the value at 77 K are by Ziman's formula, which at 77 K lay 10 to 80% above the full Boltzmann equation in our tests.", "The wire is a square one along c, the best of three directions at right angles, whose walls scatter every electron diffusely. Wires in other directions may differ: in our two tests on cubic metals, they gave up to 7% more in NiAl, and about twice as much in ReO₃.", "The mean free path isn't scaled to the converged plasma energy, and its convergence with the mesh for the Fermi surface wasn't checked. With an eighth of the points on the mesh for the Fermi surface, the resistivity comes out within 1%, and changes by up to 2% along single directions, and the wire's differs by 12%. The full mesh's density of states is within 3% of the converged one. The phonons' own mesh wasn't refined. The phonons were calculated directly at none of the wavevectors that would double the primitive cell, so an instability there could be missed."]}, "run_times": {"this_property": ["r²SCAN single point (3 atoms, 200 k-points): 3 s on 4 vCPUs (AMD EPYC).", "r²SCAN relaxation (3 atoms, 800 k-points, 5 steps): 7 s on 4 vCPUs (AMD EPYC).", "r²SCAN relaxation (3 atoms, 17×17×17 k-mesh, 5 steps): 8 s on 16 vCPUs (AMD EPYC).", "r²SCAN DFPT electron–phonon coupling with its ground state, Boltzmann resistivity and Eliashberg equations (3 atoms, 9×9×9 k-mesh, 3×3×3 q-mesh, 26×26×26 fine k- and q-mesh): 10 min on 16 vCPUs (AMD EPYC).", "Together these used 2.7 vCPU-hours."]}}